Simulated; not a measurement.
{"material": "amorphous Si₁₆Te₈₄", "family": "selector and phase-change alloys", "design": {"base": "Te", "second": "Si", "second_percent": 16, "third": null, "third_percent": 0, "fourth": null, "fourth_percent": 0}, "nominal_atomic_percent": {"Si": 16.0, "Te": 84.0}, "method": "One cell of this glass, which learned potentials quenched from the melt and DFT then relaxed. One cell's values scatter about the glass's. The melts were cooled under a load, which was chosen to bring six trial glasses near their measured densities. So fast a quench leaves more disorder than a real glass has, and the composition may really crystallise or unmix. VASP then calculated the cells in r²SCAN+rVV10 at one k-point, without spin. A cell counts as relaxed if no force is over 0.15 eV/Å. A learned potential proposes how the ions follow a strain or a field, and directions in which it slides are pinned. That can leave one cell's modulus a fifth too high. The moduli are Voigt's averages, an upper bound. Neighbours are counted within 0.4 Å of the sum of their covalent radii but not across four-membered rings, and their means are over the atoms. The mean bond length averages each kind of bond's median. The formation energy is from the elements' crystals and molecules, whose runs had their own cutoff and k-meshes, with no correction. The electrons' responses are plain r²SCAN's. The spectrum is of independent electrons on a finer mesh, with the empty bands raised by HSE06's shift. Tauc's line is fitted where α is 100,000 to 400,000 per cm. The index is at 1550 nm, from that spectrum alone. The index leaves out the defects' absorption, below the Tauc gap or under 0.25 eV in r²SCAN. A nearly gapless cell's index can be a fifth from the others'.", "check_against_measurements": {"summary": "Against measurements on chalcogenide films and glasses, this method's mean error, and its root-mean-square error in a change, were: density 3% low and 4% (32 cases, and 1 with no value); Young's modulus 14% low and 20% (32 cases); index 7% high and 11% (18 cases); dielectric constant κ 4% high and 24% (8 cases, and 2 with no value); Tauc gap 22% low and 29% (27 cases). Over amorphous materials of all sorts, they were 1% high and 2% for 50 bond lengths, and 1% high and 13% for 53 coordination numbers. Between like materials the Tauc gap did no better than predicting no change. There were too few cases to judge dielectric constant κ. No formation energy or thermal conductivity was compared.", "properties": {"density": {"bar": "met", "least_change_taken_as_resolved": "10%"}, "Young's modulus": {"bar": "missed, with an error in a change of 20%, against a bar of 13% and 44% for predicting no change", "least_change_taken_as_resolved": "22%"}, "refractive index": {"bar": "missed, with an error in a change of 11%, against a bar of 3.5% and 22% for predicting no change", "least_change_taken_as_resolved": "13%"}, "mean bond length": {"bar": "missed, with an error in a change of 2.7% among films, against a bar of 2% and 22% for predicting no change", "least_change_taken_as_resolved": "4%"}, "mean coordination number": {"bar": "missed, with an error in a change of 13% (15% among films), against a bar of 10% and 69% for predicting no change", "least_change_taken_as_resolved": "17%"}}, "failed": {"Tauc gap, between like materials": "an error in a change of 29%, against a bar of 9% and 24% for predicting no change"}}, "atoms_in_the_cell": {"Si": 16, "Te": 84}, "density_g_per_cm3": 5.114, "youngs_modulus_gpa": 19.436, "mean_coordination": 2.5, "mean_bond_length_angstrom": 2.683, "formation_energy_ev_per_atom": 0.069, "bulk_modulus_gpa": 14.736, "shear_modulus_gpa": 7.591, "failures": [], "structure_from_the_learned_potential": {"cubic_cell_side_angstrom": 15.282, "positions_angstrom": {"Si": [[11.319, 14.434, 7.229], [9.496, 5.784, 6.43], [2.437, 7.045, 7.503], [4.187, 0.214, 7.595], [8.5, 8.489, 4.07], [10.89, 13.141, 10.909], [14.44, 12.075, 11.188], [5.343, 4.633, 1.237], [1.366, 14.624, 0.738], [13.712, 12.639, 2.235], [0.591, 8.52, 7.393], [15.054, 9.74, 3.719], [8.415, 12.01, 6.221], [0.9, 9.865, 12.618], [5.166, 13.674, 6.495], [11.813, 2.804, 6.384]], "Te": [[2.36, 5.379, 5.641], [10.596, 7.867, 7.387], [14.496, 7.905, 5.366], [3.85, 14.352, 0.606], [3.878, 0.422, 3.464], [14.21, 3.922, 8.692], [5.712, 1.591, 9.057], [11.306, 4.773, 4.93], [4.859, 5.673, 10.031], [11.653, 11.236, 1.786], [6.653, 3.461, 3.065], [3.042, 0.363, 12.829], [6.746, 4.884, 14.421], [7.271, 10.693, 4.369], [0.177, 12.39, 0.404], [5.172, 10.353, 0.306], [7.959, 10.849, 0.488], [0.789, 5.526, 14.453], [7.551, 13.508, 1.398], [2.085, 4.779, 8.576], [11.447, 3.228, 8.844], [8.442, 4.214, 8.096], [3.178, 6.865, 13.72], [13.109, 15.108, 2.35], [14.431, 8.325, 9.437], [4.683, 7.866, 8.197], [0.711, 1.077, 14.295], [9.481, 12.79, 12.962], [8.185, 7.89, 1.614], [1.598, 12.148, 11.762], [10.954, 12.159, 6.081], [1.842, 3.552, 2.736], [0.724, 0.248, 3.01], [10.092, 0.046, 13.935], [3.542, 10.03, 5.559], [10.934, 8.643, 4.708], [12.768, 14.74, 14.5], [12.663, 3.006, 12.615], [4.456, 4.2, 12.837], [14.273, 2.225, 6.257], [11.691, 5.796, 0.634], [8.375, 2.751, 11.359], [13.148, 14.268, 11.559], [13.934, 11.854, 8.679], [10.518, 0.848, 5.53], [2.316, 14.357, 8.838], [10.843, 6.183, 10.474], [10.14, 3.732, 13.335], [13.0, 3.618, 1.608], [13.841, 9.112, 1.646], [1.642, 1.159, 10.502], [6.195, 8.161, 13.101], [13.522, 5.378, 11.296], [1.412, 7.89, 11.107], [4.942, 12.135, 13.484], [0.922, 4.102, 12.132], [1.429, 10.893, 7.278], [5.072, 11.752, 8.164], [2.034, 9.33, 14.803], [7.243, 6.691, 10.966], [13.658, 10.226, 12.699], [9.109, 9.75, 11.678], [9.984, 13.587, 2.681], [2.077, 6.357, 2.769], [11.062, 10.791, 9.922], [9.218, 4.931, 1.729], [7.475, 1.401, 1.368], [10.48, 7.672, 12.82], [9.866, 14.779, 9.287], [3.406, 3.218, 0.443], [4.806, 6.912, 2.239], [7.764, 11.17, 8.518], [6.906, 1.008, 12.985], [7.39, 6.566, 5.286], [6.048, 3.27, 6.719], [3.703, 13.05, 4.543], [2.247, 9.784, 3.069], [5.149, 10.184, 11.454], [5.685, 14.59, 11.18], [14.608, 12.087, 4.532], [10.323, 2.206, 1.72], [3.314, 1.879, 5.928], [13.84, 14.703, 7.596], [7.474, 14.324, 5.828]]}}, "structure_relaxed_by_dft": {"cubic_cell_side_angstrom": 15.363, "positions_angstrom": {"Si": [[11.386, 14.633, 7.305], [9.574, 5.902, 6.577], [2.374, 6.992, 7.487], [4.249, 0.254, 7.561], [8.62, 8.72, 4.254], [10.987, 13.181, 10.867], [14.503, 12.175, 11.287], [5.403, 4.611, 1.105], [1.189, 14.688, 0.72], [13.783, 12.52, 2.338], [0.576, 8.515, 7.459], [15.242, 9.661, 3.799], [8.49, 12.232, 6.194], [0.913, 9.919, 12.674], [5.225, 13.797, 6.458], [11.849, 2.959, 6.644]], "Te": [[2.444, 5.359, 5.586], [10.68, 7.932, 7.604], [14.535, 7.892, 5.451], [3.65, 14.15, 0.617], [4.015, 0.255, 3.112], [14.289, 3.847, 9.116], [5.864, 1.547, 9.019], [11.344, 4.846, 5.07], [4.839, 5.325, 9.668], [11.73, 11.09, 1.979], [6.584, 3.754, 3.154], [2.97, 0.333, 12.868], [6.593, 5.284, 14.285], [7.362, 10.91, 4.326], [15.331, 12.474, 0.306], [5.729, 10.548, 0.282], [8.524, 10.315, 0.383], [0.778, 5.865, 14.571], [8.446, 13.89, 0.585], [2.137, 4.759, 8.681], [11.413, 3.548, 9.073], [8.537, 4.306, 8.233], [3.19, 7.113, 13.769], [13.053, 14.963, 2.546], [14.481, 8.282, 9.469], [4.618, 7.81, 8.314], [0.528, 1.011, 14.316], [9.418, 12.703, 12.774], [8.364, 7.94, 1.817], [1.586, 12.228, 11.838], [11.045, 12.41, 6.062], [1.931, 3.531, 2.585], [0.503, 0.215, 2.987], [9.996, 0.037, 14.058], [3.717, 10.098, 5.791], [11.042, 8.81, 4.974], [12.643, 14.57, 14.754], [12.682, 3.095, 12.849], [3.793, 4.272, 12.39], [14.319, 2.365, 6.604], [12.167, 5.769, 0.986], [8.385, 2.6, 11.607], [13.152, 14.329, 11.783], [14.009, 12.009, 8.77], [10.586, 1.032, 5.684], [2.262, 14.561, 8.726], [10.637, 6.379, 11.032], [8.951, 3.833, 14.076], [13.539, 3.569, 0.091], [14.055, 9.064, 1.699], [1.466, 1.068, 10.585], [6.228, 8.146, 12.602], [13.371, 5.492, 11.641], [1.371, 7.918, 11.158], [5.583, 12.035, 13.341], [1.063, 4.151, 12.369], [1.504, 10.874, 7.371], [5.179, 11.89, 8.174], [2.162, 9.543, 14.84], [7.438, 6.566, 10.626], [13.748, 10.249, 12.733], [9.052, 9.998, 11.509], [10.074, 13.459, 2.737], [2.115, 6.355, 2.838], [11.288, 10.848, 9.9], [9.599, 4.826, 1.734], [7.529, 1.331, 2.116], [10.195, 8.086, 13.192], [9.922, 14.879, 9.345], [3.459, 3.163, 0.31], [4.768, 6.898, 2.072], [7.858, 11.245, 8.434], [6.806, 0.907, 13.161], [7.509, 6.753, 5.377], [6.137, 3.164, 6.594], [3.805, 13.125, 4.466], [2.383, 9.626, 3.271], [4.777, 10.195, 11.379], [5.429, 14.781, 11.292], [14.794, 12.019, 4.587], [10.237, 2.119, 1.954], [3.595, 1.904, 5.794], [13.91, 14.862, 7.719], [7.538, 14.539, 5.872]]}}, "run_times": ["melt and quench on a learned NEP in LAMMPS, and an anneal on PET-MAD-S 1.6, 6 runs (100 atoms): 626 to 707 s each on 4 vCPUs (Intel Xeon).", "r²SCAN+rVV10 relaxation in VASP, 6 runs (100 atoms): 1,016 to 5,553 s each on 16 vCPUs (AMD EPYC, Intel Xeon).", "r²SCAN response to a field in VASP, with no result, 2 runs: 113 to 127 s each on 16 vCPUs (AMD EPYC, Intel Xeon).", "r²SCAN+rVV10 elastic constants in VASP, 6 runs (100 atoms): 1,193 to 2,308 s each on 16 vCPUs (AMD EPYC, Intel Xeon).", "HSE06 levels in VASP, 4 runs (100 atoms): 167 to 223 s each on 16 vCPUs (AMD EPYC, Intel Xeon).", "r²SCAN optical spectrum in VASP, 4 runs (100 atoms): 474 to 1,115 s each on 16 vCPUs (AMD EPYC, Intel Xeon).", "r²SCAN response to a field in VASP, 2 runs (100 atoms): 2,539 to 4,673 s each on 16 vCPUs (AMD EPYC).", "r²SCAN+rVV10 force constants in VASP, 2 runs (100 atoms): 799 to 900 s each on 16 vCPUs (AMD EPYC, Intel Xeon)."]}